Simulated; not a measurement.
{"formula": "MnAl2I2Br6", "space_group": "C2/m", "property": "magnetic ordering temperature, exchange couplings and magnons", "method": {"name": "r²SCAN+U+rVV10 (U = 1.7 eV on Mn) fit to collinear orders' energies, with a classical Monte Carlo", "program": "The DFT code and UppASD 6.0.2", "known_error": "On oxides and fluorides with a U it was mostly too low, and came within a quarter of the measured ordering temperature for 7 of 9 in our first test but only 1 of 11 in a second, where it gave 0.1 to 2 times the measured one, and it was far too high for a ferromagnetic iodide."}, "notes": ["These values belong to the calculated collinear order, which may well not be the real one, and another order would have others.", "The couplings are from the energies of collinear orders, with the relaxed crystal held. 10 runs were made, in cells of up to 22 atoms. The k-meshes have 12 to 16 points.", "The magnons are from linear spin-wave theory without anisotropy.", "The Curie–Weiss temperature is much rougher than an ordering temperature, and can have the wrong sign where couplings compete.", "A coupling's neighbours are the number of such pairs that an atom of its first site has, on average.", "With the same couplings, quantum spins S would have mean-field and Curie–Weiss temperatures (S + 1)/S times as large as these classical ones.", "With a U the couplings and magnons may still be too strong. Classical spins order too low, which can hide that in the temperature.", "The values leave out spin–orbit coupling.", "The remaining notes are on the crystal's structure and ground state.", "In our tests on five chlorides and bromides, the gap in r²SCAN with a U was up to 1.5 eV too narrow.", "With spin–orbit coupling a gap in r²SCAN+U+rVV10 is usually too narrow, so it needn't be nearer the real one than the gap without.", "r²SCAN+U+rVV10 can choose the wrong magnetic order, or give one to a crystal that really has none."], "caution": "The crystal's structure or ground state is in some doubt; see the notes after the results.", "values": {"neel_temperature_K": 1.2, "mean_field_temperature_K": 1.6, "curie_weiss_temperature_K": -1.3, "model_keeps_the_order": true, "magnon_bandwidth_meV": 0.18, "fastest_magnon_speed_km_per_s": 0.11, "mean_spins_with_what_they_induce_μB": {"Mn": 5.0}, "chief_couplings": [{"pair": "Mn–Mn", "distance_Å": 6.29, "neighbours": 2, "spins": "opposed", "J_meV": -0.1}, {"pair": "Mn–Mn", "distance_Å": 7.86, "neighbours": 4, "spins": "opposed", "J_meV": -0.05}, {"pair": "Mn–Mn", "distance_Å": 9.11, "neighbours": 2, "spins": "parallel", "J_meV": 0.02}]}, "structure": {"cell": {"a": 12.808, "b": 9.107, "c": 6.289, "beta": 93.19}, "sites": [["Mn", "2a", 0, 0, 0], ["Al", "4i", 0.1889, 0, 0.63], ["I", "4i", 0.3767, 0, 0.7505], ["Br", "4i", 0.1801, 0, 0.2591], ["Br", "8j", 0.0949, 0.1986, 0.7595]], "relaxed_in": "r²SCAN+U+rVV10 (U = 1.7 eV on Mn)", "starting_structure": "a calculated one from the Open Quantum Materials Database"}, "ground_state": {"method": "r²SCAN+U+rVV10", "program": "dft", "energy_above_hull_meV_per_atom": 9, "magnetic_order": "antiferromagnetic", "kind_of_order_is_decided_in_this_method": false}, "notes_on_the_results": {"notes": ["They are fitted to E = −Σ J e·e over pairs of unit vectors, so a positive J favours parallel spins. There are 3 couplings, out to 9.1 Å, which take in those of longer bonds. The fit misses the energies by 0.00 meV per spin, where those energies span 0.38 meV per spin.", "All of one atom's couplings add up to: Mn +0.41 meV. In such a sum each counts as positive where it favours this order. In the model, parallel spins lie 0.38 meV per spin above this order, with the structure held.", "In the model this order is stable against every small turn, so no spiral, canting or other order lies lower.", "The remaining notes are on the crystal's structure and ground state.", "The magnetic order is undecided, since the lowest states are too close to rank with confidence.", "The gap depends on the order: in r²SCAN+U+rVV10 and on the same k-points, another state, with a net moment of 5.0 μB per formula unit, has a gap that is 0.16 eV narrower."]}, "run_times": {"this_property": ["r²SCAN+U+rVV10 single point, 10 runs (22 atoms, spin-polarised): from 6 s (12 k-points) to 25 s (16 k-points) on 16 vCPUs, summing to 1.8 min.", "UppASD, classical Heisenberg Monte Carlo temperature scan with the model's ground state and spin waves (2 spins and 8 couplings per cell, supercells of some thousands of spins): 15 s on 16 vCPUs (Intel Xeon).", "Together these used 32 vCPU-minutes."]}}